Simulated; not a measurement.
{"film": "amorphous In₂O₃", "defect": "an oxygen vacancy", "method": "Plane-wave PAW DFT in VASP 6.6.1, with the potentials In_d, Ga_d_GW, Zn, O and H, at 450 eV, in a periodic amorphous cell of about 72 metal atoms, made self-consistent at the one k-point (¼, ¼, ¼). Each run begins with a rough one in PBEsol, which in a charged cell gives a BRMIX warning, as it starts from neutral atoms. Every run is a single point at a structure that r²SCAN relaxed in our DFT code, in a cell that a learned potential had quenched. A defect's structure is a minimum from a search about one site. It needn't be the lowest there, nor its charge the stable one. The cell has one defect for about 100 O, and a uniform background cancels any charge. Its O are matched to the perfect film's by the least movement, which also names any vacant site, and a distance from the defect is from the nearest of that site and its H. r²SCAN and LAK are meta-GGAs, and HSE06 is a screened hybrid. A hyperfine coupling, as ESR or ENDOR sees it, is between the cell's one unpaired electron and a nucleus, with the atoms at rest, scalar relativity and no spin–orbit coupling. It has an isotropic (Fermi contact) part and a dipolar one, and its principal values include both. The core's polarisation is included for O, and left out for the metals. The nuclear g-factors are 5.586 for ¹H, −0.758 for ¹⁷O, 1.231 for ¹¹⁵In, 1.344 for ⁶⁹Ga and 0.350 for ⁶⁷Zn, from PySCF's table. An atom's spin is that within its own sphere, so the atoms' spins add up to less than one, and H's small sphere holds only about 37% of a neutral H atom's. The spread is the share of the atoms over which the spin lies, by the participation ratio of their spins' sizes. The pattern's standard deviation is that in field of all the ESR lines together, resolved splittings included, from the couplings of all the cell's In, Ga and H, taken as those isotopes, over all directions, at a g of 2 and in a much greater field. It isn't one line's width, and where one nucleus gives most of it, ESR may see separate lines. In, Ga and Zn count as bonded to O within 2.65, 2.35 and 2.5 Å, and to H within 2.45, 2.2 and 2.25, and H to O within 1.3.", "film's_making": "The film is modelled by 7 cubic, periodic and stoichiometric cells of 180 atoms, with no surface and no hydrogen of their own. A learned potential cooled each from a melt, at 30 K/ps from 1,900 to 700 K, at no pressure. Most compositions were cooled more slowly, but those like this one then tend to crystallise. 5 more of this film's cells were dropped for beginning to crystallise. r²SCAN relaxed the cells to zero pressure, though a cube keeps a shear stress of about 1 GPa, and aged them: it put a vacancy (neutral, and +2) or a proton at each O, or a hydride beside each metal atom, relaxed, undid that and relaxed again, and kept any form that was over 0.04 eV lower with no O–O or metal–metal bond. A wider search can still find lower ones. A sputtered or ALD film isn't made so, and its structure may differ.", "known_errors": "Such a form is almost never the stable one, and many sites have none. Of about 2,100, 99% lay over the mean of the two neighbouring charges in HSE06, and a neutral H atom by 1.7 to 3.2 eV. In eight small radicals in r²SCAN, each element's largest principal values were on average within 3% of those of PySCF with all electrons. In another, whose spin lies in a p orbital of O, r²SCAN's isotropic part there was 50% too large, and HSE06's 4%. At a Zn with spin in its d shell, the core's term that is left out can exceed the isotropic coupling. In six defects' cells in r²SCAN, four k-points moved the largest isotropic coupling by at most 3%, though in three the gap closed, so a larger cell, which wasn't tried, might not hold the electron so. LAK's and HSE06's values are at r²SCAN's structure, and would differ at their own. No second code has repeated a film.", "lab_check": "Against the largest principal values at ten nuclei, of interstitial Zn in ZnSe, H in CaF₂, muonium in MgO and the radicals ZnH, GaO and InO, HSE06's median miss was 5%, with eight within 30%, which passes our bars of 15% and three quarters. r²SCAN's was 5%, and LAK's 6%. But the only Ga and In among them, in GaO and InO, were 46 and 68% too small in HSE06, 30 and 44% in r²SCAN, and 10 and 12% in LAK. We found no measured coupling of a vacancy, or in a film.", "series": "Hyperfine couplings: oxygen vacancies in amorphous In₂O₃", "cell": {"name": "cell 2, site 161", "atoms_with_no_defect": "In72 O108", "side_Å": 13.55, "film's_density_g/cm³": 6.77}, "charge": "+1", "metals_about_the_vacant_site_in_the_perfect_film": "In4", "atoms_within_4_Å_of_the_defect_or_described_below,_by_their_numbers_in_this_cell,_xyz_in_Å": "the vacant site: 0.00 0.00 0.00; In 43: 0.61 0.99 -1.50; In 62: -1.92 -0.81 0.62; In 10: 1.04 0.93 1.73; O 135: -1.01 0.44 2.11; O 162: 1.70 -1.27 1.55; In 67: 0.85 -2.61 0.14; O 73: -0.20 -2.32 -1.59; O 81: -0.73 -2.33 1.47; O 171: 2.46 1.63 0.33; O 83: 1.94 -0.29 -2.37; O 106: -3.04 0.24 -0.88; O 121: 0.20 2.93 1.57; O 124: -0.92 0.99 -3.05; O 138: 0.83 3.12 -1.61; O 97: -3.03 -2.48 -0.39; In 47: -1.60 2.53 2.60; In 11: 3.95 0.16 -2.82", "about_this_form": ["In r²SCAN this form's highest filled level lies over the conduction edge or within 0.6 eV of it, so in a larger cell the band may take its electrons."], "electrons": "one more than O²⁻, OH⁻, H⁻ and H₂ need", "spin's_spread": {"r²SCAN": 0.048, "LAK": 0.041, "HSE06": 0.037}, "atom_with_the_most_spin_in_its_sphere": {"r²SCAN": "In 43", "LAK": "In 43", "HSE06": "In 43"}, "nuclei,_which_are_any_H_and_the_atoms_with_the_most_spin_or_contact_density": [{"nucleus": "¹¹⁵In of atom 43", "neighbours": "O at 2.04, 2.14 and 2.17 Å; nearest metal In at 3.27 Å", "from_the_defect_Å": 1.9, "in_the_perfect_film": "O at 2.02, 2.06, 2.10 and 2.15 Å; nearest metal In at 3.34 Å", "moved_from_there_Å": 0.19, "spin_in_s,_p_and_d": {"r²SCAN": "0.112 0.078 0.004", "LAK": "0.123 0.089 0.000", "HSE06": "0.133 0.078 0.006"}, "isotropic_coupling_MHz": {"r²SCAN": 3465, "LAK": 3626, "HSE06": 3754}, "principal_values_MHz": {"r²SCAN": [3382, 3387, 3625], "LAK": [3534, 3539, 3806], "HSE06": [3665, 3669, 3928]}}, {"nucleus": "¹⁷O of atom 83", "neighbours_(and_how_many_O_each_metal_has)": "In at 2.04 Å (3 O), In at 2.10 Å (5 O), In at 2.27 Å (5 O)", "from_the_defect_Å": 3.08, "in_the_perfect_film": "In at 2.02 Å (4 O), In at 2.09 Å (5 O), In at 2.42 Å (5 O)", "moved_from_there_Å": 0.11, "spin_in_s,_p_and_d": {"r²SCAN": "0.004 0.050 0.000", "LAK": "0.004 0.054 0.000", "HSE06": "0.005 0.051 0.000"}, "isotropic_coupling_MHz": {"r²SCAN": -37.5, "LAK": -38.6, "HSE06": -39.7}, "principal_values_MHz": {"r²SCAN": [-27.4, -27.9, -57.3], "LAK": [-28.6, -29.0, -58.2], "HSE06": [-29.2, -29.6, -60.3]}}, {"nucleus": "¹⁷O of atom 135", "neighbours_(and_how_many_O_each_metal_has)": "In at 2.14 Å (5 O), In at 2.14 Å (5 O), In at 2.22 Å (5 O)", "from_the_defect_Å": 2.38, "in_the_perfect_film": "In at 2.19 Å (5 O), In at 2.26 Å (6 O), In at 2.32 Å (5 O), In at 2.40 Å (6 O)", "moved_from_there_Å": 0.52, "spin_in_s,_p_and_d": {"r²SCAN": "0.003 0.040 0.000", "LAK": "0.003 0.045 0.000", "HSE06": "0.004 0.039 0.000"}, "isotropic_coupling_MHz": {"r²SCAN": -27.8, "LAK": -29.3, "HSE06": -29.3}, "principal_values_MHz": {"r²SCAN": [-19.7, -20.0, -43.6], "LAK": [-21.0, -21.5, -45.6], "HSE06": [-20.9, -21.4, -45.6]}}, {"nucleus": "¹¹⁵In of atom 62", "neighbours": "O at 2.11, 2.13, 2.14, 2.14 and 2.25 Å; nearest metal In at 3.18 Å", "from_the_defect_Å": 2.17, "in_the_perfect_film": "O at 2.14, 2.16, 2.17, 2.17, 2.26 and 2.30 Å; nearest metal In at 3.14 Å", "moved_from_there_Å": 0.12, "spin_in_s,_p_and_d": {"r²SCAN": "0.006 0.005 0.003", "LAK": "0.004 0.003 0.004", "HSE06": "0.007 0.005 0.003"}, "isotropic_coupling_MHz": {"r²SCAN": 183, "LAK": 120, "HSE06": 191}, "principal_values_MHz": {"r²SCAN": [174, 176, 201], "LAK": [110, 112, 139], "HSE06": [180, 182, 210]}}, {"nucleus": "¹¹⁵In of atom 10", "neighbours": "O at 2.08, 2.11, 2.14, 2.18 and 2.30 Å; nearest metal In at 3.21 Å", "from_the_defect_Å": 2.23, "in_the_perfect_film": "O at 2.07, 2.15, 2.17, 2.19, 2.28 and 2.40 Å; nearest metal In at 3.21 Å", "moved_from_there_Å": 0.12, "spin_in_s,_p_and_d": {"r²SCAN": "0.002 0.001 0.004", "LAK": "0.001 0.000 0.004", "HSE06": "0.003 0.002 0.004"}, "isotropic_coupling_MHz": {"r²SCAN": 71, "LAK": 28, "HSE06": 87}, "principal_values_MHz": {"r²SCAN": [63, 65, 85], "LAK": [19, 21, 44], "HSE06": [78, 80, 103]}}, {"nucleus": "¹¹⁵In of atom 11", "neighbours": "O at 2.10, 2.14, 2.20, 2.21 and 2.32 Å; nearest metal In at 3.25 Å", "from_the_defect_Å": 4.85, "in_the_perfect_film": "O at 2.09, 2.15, 2.19, 2.22 and 2.41 Å; nearest metal In at 3.27 Å", "moved_from_there_Å": 0.14, "spin_in_s,_p_and_d": {"r²SCAN": "0.003 0.001 0.001", "LAK": "0.003 0.001 0.001", "HSE06": "0.003 0.002 0.001"}, "isotropic_coupling_MHz": {"r²SCAN": 97, "LAK": 76, "HSE06": 91}, "principal_values_MHz": {"r²SCAN": [94, 95, 101], "LAK": [73, 74, 80], "HSE06": [88, 89, 96]}}], "ESR_pattern's_standard_deviation_mT": {"whole": {"r²SCAN": 357.0, "LAK": 372.9, "HSE06": 386.5}, "without_the_nucleus_that_adds_most": {"r²SCAN": 30.0, "LAK": 20.6, "HSE06": 28.9}}, "run_times": ["r²SCAN single point with spin, and hyperfine couplings, in VASP (179 atoms): 1,884 s on 16 vCPUs (AMD EPYC).", "LAK single point with spin, and hyperfine couplings, in VASP (179 atoms): 2,111 s on 16 vCPUs (Intel Xeon).", "HSE06 single point with spin, and hyperfine couplings, in VASP (179 atoms): 2,872 s on 32 vCPUs (Intel Xeon)."]}